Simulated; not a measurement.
{"formula": "CrP4", "space_group": "C2/c", "property": "vacancy", "of": {"defect": "P vacancy", "site": ["P", "8f", 0.2269, 0.2729, 0.8115], "charge": 0}, "method": {"name": "r²SCAN supercell, relaxed in a fixed cell", "program": "dft", "known_error": "In 25 pure metals the vacancy's energy was 0.3 eV from the measured one on average and up to 1.1 eV off, and five vacancies other than O's in compounds with a gap were 0.2 to 1.1 eV too low; no alloy or metallic compound was checked, and of magnetic compounds only two oxides, whose O vacancies were 0.3 and 0.9 eV too high."}, "notes": ["It is in an antiferromagnetic supercell of 80 atoms that repeats every 10.4 Å.", "In the compound the chemical potential of P is at most its element's, and wherever it is lower, the vacancy costs less by as much.", "Only the neutral defect was calculated, though in a crystal with a gap a charged one may cost less.", "An element's sites are numbered in the order in which the structure lists them.", "The remaining notes are on the crystal's structure and ground state.", "r²SCAN can choose the wrong magnetic order, or give one to a crystal that really has none."], "caution": "The crystal's structure or ground state is in some doubt; see the notes after the results.", "structure": {"cell": {"a": 5.188, "b": 10.848, "c": 5.924, "beta": 111.21}, "sites": [["Cr", "4e", 0, 0.0699, 0.25], ["P", "8f", 0.2269, 0.2729, 0.8115], ["P", "8f", 0.2273, 0.4163, 0.319]], "relaxed_in": "r²SCAN", "starting_structure": "a calculated one from the Materials Project"}, "values": {"formation_energy_with_its_atom_put_in_its_element_eV": 1.9, "the_same_with_no_atom_moved_eV": 2.5, "element_as": "black P (space group Cmce; measured enthalpies usually start from red P or else from white P, which lies higher)", "change_of_net_moment_muB": 3.0}, "ground_state": {"method": "r²SCAN", "program": "dft", "energy_above_hull_meV_per_atom": 0, "magnetic_order": "antiferromagnetic"}, "notes_on_the_results": {"notes": ["Of the sites that DFT relaxed, the cheapest is P1.", "Relaxing moves the nearest atoms: 3 P by 0.02 to 0.31 Å inwards; 1 Cr by 0.03 Å outwards.", "The crystal's gap in r²SCAN is 0.15 eV, and the vacancy leaves no level deep in it, and no free electrons or holes.", "A learned potential (PET-OMat) gave DFT its first guesses, and found no other low minimum by pushing the atoms around this vacancy. From the undistorted crystal, DFT reached the same energy. Also relaxed: P2, 0.43 eV higher (its largest move is Cr's 0.22 Å).", "The remaining notes are on the crystal's structure and ground state.", "Calculated moments can open a gap as narrow as this crystal's in one that is really a metal, as r²SCAN's do in TaSe₂, though a real gap may also be wider."]}, "run_times": {"this_property": ["The learned potential PET-OMat, relaxations of a supercell with a vacancy (79 atoms, 2 defect positions): 2.4 min on 16 vCPUs (AMD EPYC).", "r²SCAN relaxation in a fixed cell, 4 runs (12 k-points, spin-polarised): from 74 s (80 atoms, 4 steps) to 2.5 min (79 atoms, 7 steps) on 16 vCPUs (AMD EPYC), summing to 7.6 min.", "r²SCAN single point, 8 runs (spin-polarised): from 7 s (20 atoms, 48 k-points) to 2.5 min (79 atoms, 36 k-points) on 16 vCPUs (AMD EPYC), summing to 7.7 min.", "Together these used 4.7 vCPU-hours.", "Its runs, timed or not, include those on the perfect crystal, but not any shared ones behind its element's energy."]}}